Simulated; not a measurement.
{"formula": "C10H18MnN2O8", "space_group": "P2_1/c", "property": "orbital make-up of the electronic states", "method": {"name": "r²SCAN+rVV10, with Löwdin's projections of the states", "program": "our DFT code", "known_error": "In our tests on 61 crystals, our DFT code and VASP agreed within 0.05 eV on a centre and 1 point on a share nine times in ten, but another choice of orbitals often changes a share by 10 to 60% of itself, and typically moves a centre by 0.1 eV, or by 0.3 for an early metal's d and 0.7 for a metal's p."}, "notes": ["Our DFT code projects the states on free atoms' orbitals, made orthogonal by Löwdin's method, and our own script averages over energy, so counts and shares are approximate.", "A shell's centre is the mean energy of the middle 80% of its filled states, over all its element's atoms, and its marks are the means around their 10% and 90% points. Its count includes its share of the bonds, so a formally empty shell has one too.", "Energies are from the valence-band top, and states are counted down to −12 eV. A shell may have gaps between its marks, so its centre is a mean and needn't be a level. Weight in a distant band can pull a mark far out, and the centre too.", "The shares of the highest filled and the lowest empty state are means over any states that are degenerate with them. Those within 0.3 eV can differ, since a flatter band nearby can outweigh that state.", "The rest of the states lies in shells that aren't named, such as most elements' outer s, or in no orbital, as between the atoms. Most metals' empty p shells aren't projected on, so their neighbours' counts and shares take in part of that weight.", "The remaining notes are on the crystal's structure and ground state.", "Without a U, the gap in r²SCAN+rVV10 of a compound with moments on an open d shell can be several times too narrow.", "r²SCAN+rVV10 can choose the wrong magnetic order, or give one to a crystal that really has none."], "caution": "Some of these results are doubtful; see the notes after them.", "structure": {"cell": {"a": 8.387, "b": 11.926, "c": 8.032, "beta": 115.36}, "sites": [["N", "4e", 0.4284, 0.2171, 0.0145], ["H", "4e", 0.1281, 0.663, 0.7503], ["H", "4e", 0.1207, 0.7136, 0.5635], ["H", "4e", 0.165, 0.2434, 0.9316], ["H", "4e", 0.3302, 0.125, 0.4063], ["H", "4e", 0.3097, 0.6834, 0.3063], ["H", "4e", 0.3781, 0.626, 0.5292], ["H", "4e", 0.4529, 0.5647, 0.3737], ["H", "4e", 0.4724, 0.665, 0.1086], ["H", "4e", 0.5376, 0.124, 0.6072], ["Mn", "2a", 0, 0, 0], ["C", "4e", 0.0102, 0.0351, 0.3864], ["C", "4e", 0.038, 0.5772, 0.9696], ["C", "4e", 0.2693, 0.1798, -0.0142], ["C", "4e", 0.4191, 0.6431, 0.4197], ["C", "4e", 0.4568, 0.1669, 0.4781], ["O", "4e", 0.0236, 0.0792, 0.2517], ["O", "4e", 0.0844, 0.6704, 0.9331], ["O", "4e", 0.1493, 0.6454, 0.6408], ["O", "4e", 0.2389, 0.0815, 0.0158]], "relaxed_in": "r²SCAN+rVV10", "starting_structure": "a measured one from the Crystallography Open Database"}, "values": {"filled_shells": {"N 2p": {"electrons_per_atom": 2.9, "centre_eV": -6.07, "lower_mark_eV": -9.3, "upper_mark_eV": -2.3}, "H 1s": {"electrons_per_atom": 0.6, "centre_eV": -7.17, "lower_mark_eV": -10.4, "upper_mark_eV": -4.1}, "Mn 3d": {"electrons_per_atom": 5.2, "centre_eV": -1.68, "lower_mark_eV": -5.0, "upper_mark_eV": -0.1}, "C 2p": {"electrons_per_atom": 2.6, "centre_eV": -7.01, "lower_mark_eV": -10.1, "upper_mark_eV": -4.2}, "O 2p": {"electrons_per_atom": 4.8, "centre_eV": -5.44, "lower_mark_eV": -9.2, "upper_mark_eV": -2.2}}, "shares_within_0.3_eV_of_the_valence_band_top_percent": {"Mn 3d": 63, "O 2p": 27, "C 2p": 4, "H 1s": 1, "the rest": 5}, "shares_within_0.3_eV_of_the_conduction_band_bottom_percent": {"C 2p": 64, "O 2p": 28, "Mn 3d": 3, "the rest": 4}, "shares_of_the_highest_filled_state_percent": {"Mn 3d": 57, "O 2p": 32, "C 2p": 6, "the rest": 4}, "shares_of_the_lowest_empty_state_percent": {"C 2p": 61, "O 2p": 23, "Mn 3d": 10, "N 2p": 1, "H 1s": 1, "the rest": 4}}, "ground_state": {"method": "r²SCAN+rVV10", "program": "our DFT code", "energy_above_hull_meV_per_atom": 182, "magnetic_order": "antiferromagnetic"}, "notes_on_the_results": {"notes": ["What a shell has below the lowest energy that is counted, as in the 2s bands of N, O and F, is left out, so its count can be short. That limit may run through a band here, so the marks and centres of H 1s and C 2p may depend on it.", "The remaining notes are on the crystal's structure and ground state.", "The crystal's relaxation moved far from the starting structure.", "The spins lie 7.2 Å or more apart and hardly couple, so they would be paramagnetic at all but the lowest temperatures."]}, "run_times": {"this_property": ["Our DFT code, r²SCAN+rVV10 single point with density of states (156 atoms, 3×3×3 k-mesh, 140-point k-mesh for the density of states, spin-polarised): 23 min on 16 vCPUs (AMD EPYC)."]}}